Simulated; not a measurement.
{"formula": "Mg2SiO4", "space_group": "Imma", "property": "point defect", "of": {"defect": "Cl on O's site", "site": ["O", "4e", 0, 0.25, 0.7826]}, "method": {"name": "HSE06 supercell at one k-point, with the atoms held where r²SCAN left them after a search in PBEsol, and corrected for its size", "program": "VASP 6.6.1, with our DFT code for the band gap and the permittivities, and pydefect 0.10.1 for the correction", "known_error": "Twenty donors' levels were 0.13 eV from measured ones on average, but the eight deeper than 0.1 eV were 0.3 off and the worst 1.2."}, "notes": ["Only the nearest neighbours are listed, so longer bonds may be left out.", "The remaining notes are on the crystal's structure and ground state.", "The measured crystal that matches it was made under high pressure, and may be only metastable at normal pressure.", "A real form can lie above another if it is made at high pressure or temperature. DFT can also misrank two forms, as r²SCAN puts rutile above anatase, and hcp Co above bcc.", "The gap in r²SCAN is typically 20 to 30% too narrow, by our tests."], "caution": "Some of these results are doubtful; see the notes after them.", "structure": {"cell": {"a": 5.7, "b": 11.439, "c": 8.248}, "sites": [["Mg", "4a", 0, 0, 0], ["Mg", "4e", 0, 0.25, 0.0289], ["Mg", "8g", 0.25, 0.6275, 0.25], ["Si", "8h", 0, 0.1198, 0.3831], ["O", "4e", 0, 0.25, 0.2828], ["O", "4e", 0, 0.25, 0.7826], ["O", "8h", 0, 0.0098, 0.2553], ["O", "16j", 0.239, 0.1227, 0.4926]], "relaxed_in": "r²SCAN", "starting_structure": "a measured one from the Crystallography Open Database"}, "values": {"host_band_gap_eV": 6.63, "stable_charges": [1, 0], "transition_levels": [{"charges": "+1/0", "above_valence_band_eV": 6.54, "below_conduction_band_eV": 0.1, "kind": "shallow donor"}]}, "ground_state": {"method": "r²SCAN", "program": "our DFT code", "energy_above_hull_meV_per_atom": 38, "magnetic_order": "none"}, "notes_on_the_results": {"notes": ["Charges from +1 to −1 were calculated, in a supercell of 112 atoms whose images lie 10.0 Å apart. There, at one mean-value k-point, away from Γ, VASP relaxed ten defect structures with PBEsol, and then, with r²SCAN, the best at each charge that the defect held. A relaxation stops, often at its first step in the second functional, once it is predicted to gain under 4 meV more in the first or 8 meV in the second, and that gain is counted. One that runs out of steps may have up to 50 meV left. The size correction (after Kumagai and Oba) uses a static permittivity of 7.4 to 7.9 by axis. Of three sites it is on the one that is lowest at a charge of +1, by 0.72 and 0.85 eV in PBEsol. Its other charges were started only there, and on another site its levels may differ. Of the four sites that O has, only three were calculated.", "VASP then ran HSE06 on two of the defect's structures and on the perfect cell, with the atoms held. Those are the states that were stable in r²SCAN or might become so, and the hybrid hasn't tested any other charge. The valence-band top is the perfect cell's highest level, moved by r²SCAN's step from its k-point to the true top, and the gap of 6.6 eV is HSE06's by our DFT code.", "As the Fermi level rises through the gap, the defect's charge goes from +1 to 0. (+1/0) is shallow: no deeper state of its electron was found, and a hydrogen-like model with a calculated band mass of 0.41 free-electron masses binds it by roughly 0.095 eV. No negative state was found to be stable in the gap.", "Counting from the valence-band top, the study from r²SCAN's energies, in the same gap, has (+1/0) shallow, about 0.095 eV from the conduction-band bottom by a hydrogen-like model.", "At a charge of +1, it has 5 Mg at 2.26 to 2.45 Å, where O had 5 Mg at 2.02 Å, and lies 0.3 Å off the site.", "In HSE06 some of the charge is in a band at a charge of 0, so that state is left out.", "At a charge of −1 the extra electrons spread widely from each of the search's usual starting structures that settled in PBEsol, whose conduction band lies too low. So four distorted starting structures were relaxed again at a k-point where that band lies 0.89 eV higher. None gave a settled structure with those electrons localised in the gap. A DX centre isn't ruled out.", "These further numbers aren't settled. A state at a charge of 0 isn't counted, since some of the charge is in a band. If it is counted, then by HSE06's own states, at +1 and 0, (+1/0) lies 0.18 eV inside the conduction band. The energy of so spread an electron depends on the cell. At its one k-point, the perfect crystal's lowest empty level lies 0.51 eV above the conduction-band bottom, and the electron gains up to 0.12 eV by exchange with itself.", "A shallow level's depth isn't the hybrid's own, since the model takes its mass and permittivity from the study in r²SCAN. HSE06 often makes so wide a gap too narrow, by a few tenths of an eV or, in the widest, by over 2 eV, so levels may lie further from one edge or both than is given, and one just inside the true gap may be missed.", "The remaining notes are on the crystal's structure and ground state.", "The crystal lies 38 meV per atom above another structure of this formula, a measured one (COD 9014297) in space group Pnma."]}, "run_times": {"this_property": ["Our DFT code, r²SCAN single point (28 atoms, 32 k-points): 9 s on 4 vCPUs (Intel Xeon 6975P-C).", "Our DFT code, HSE06 single point (28 atoms, 32 k-points): 71 s on 16 vCPUs (AMD EPYC).", "Our DFT code, r²SCAN single point with band energies (28 atoms, 75 k-points, bands at 4 k-points): 12 s on 4 vCPUs (Intel Xeon 6975P-C).", "Our DFT code, r²SCAN DFPT Γ-point phonons, permittivity and Born charges with their ground state (28 atoms, 32 k-points, further k-points of its own for the field's response): 82 s on 4 vCPUs (AMD EPYC 9R05).", "pydefect, finite-size charge corrections, 10 runs: 2 to 3 s each on 4 vCPUs (Intel Xeon), summing to 23 s.", "Its runs, timed or not, include those on the perfect crystal, and the semilocal search for the defect's structures."]}}